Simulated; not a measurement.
{"material": "amorphous W₅₁Y₂₀Al₁₇Ta₁₂", "nominal_atomic_percent": {"Al": 17.0, "Ta": 12.0, "W": 51.0, "Y": 20.0}, "how_its_cells_were_made": "The learned potential PET-MAD-S 1.6 cooled 6 melts of about 100 atoms (starting temperature 3100 to 3800 K) at 34 to 42 K/ps, with its pressure corrected to DFT's, to 45% of their starting temperature, and then to 300 K in a few ps. VASP, in r²SCAN at one k-point, without spin, then relaxed each glass's atoms and volume at 0 K. So fast a quench leaves more disorder than a real glass has, and the composition may really crystallise or unmix.", "cell": "Number 6 of 6. One cell's values scatter about the glass's.", "atoms_in_the_cell": {"Al": 17, "Ta": 12, "W": 52, "Y": 21}, "structure": {"method": "A learned potential's quench, relaxed in r²SCAN by VASP.", "cubic_cell_side_angstrom": 12.566, "positions_angstrom": {"Al": [[10.89, 3.95, 3.96], [11.25, 11.64, 1.89], [0.27, 10.84, 12.23], [12.37, 3.53, 11.41], [5.63, 11.28, 1.92], [10.71, 8.93, 7.08], [6.29, 7.89, 9.47], [7.73, 5.49, 6.94], [9.18, 2.63, 10.17], [6.97, 1.99, 11.55], [5.46, 2.16, 9.1], [0.54, 9.66, 6.28], [9.65, 9.34, 2.37], [12.3, 6.2, 10.47], [11.51, 1.43, 2.93], [6.15, 0.39, 3.98], [8.86, 7.99, 4.4]], "Ta": [[12.45, 6.66, 7.49], [2.43, 4.83, 11.77], [4.31, 2.89, 4.22], [7.7, 6.93, 1.9], [3.79, 4.32, 9.12], [5.67, 5.0, 2.83], [6.46, 1.87, 1.77], [7.18, 12.19, 8.12], [6.96, 3.23, 4.81], [0.32, 2.02, 7.55], [3.77, 6.1, 4.58], [10.55, 6.44, 2.62]], "W": [[4.79, 8.67, 5.83], [4.36, 6.52, 10.59], [2.29, 4.84, 6.69], [8.5, 0.19, 10.26], [11.52, 8.27, 4.64], [8.44, 5.36, 4.19], [9.81, 1.02, 7.82], [2.26, 7.61, 6.58], [8.31, 11.9, 2.29], [7.74, 2.72, 7.75], [9.65, 10.79, 8.76], [4.71, 3.26, 11.61], [3.59, 8.53, 8.9], [7.22, 7.28, 11.89], [4.75, 6.08, 0.57], [4.54, 0.56, 0.15], [0.07, 5.98, 0.68], [8.67, 3.93, 2.16], [2.01, 4.67, 1.84], [4.21, 10.69, 4.12], [3.52, 0.34, 5.38], [4.01, 3.14, 1.5], [8.9, 1.7, 3.57], [10.38, 6.24, 5.83], [3.05, 10.35, 6.78], [7.06, 9.91, 3.83], [5.83, 11.29, 6.05], [2.07, 6.53, 9.08], [11.87, 3.87, 1.59], [1.03, 4.18, 8.97], [3.12, 2.33, 7.22], [12.11, 4.17, 6.33], [5.35, 10.27, 8.68], [3.75, 0.57, 2.67], [7.12, 12.01, 12.5], [7.56, 10.12, 10.29], [7.44, 9.5, 0.91], [5.51, 12.39, 10.41], [11.0, 1.44, 5.51], [8.12, 0.64, 5.79], [5.31, 4.08, 6.86], [5.65, 1.51, 6.45], [4.77, 6.56, 7.5], [2.93, 7.14, 2.14], [6.38, 6.89, 4.88], [1.52, 12.3, 7.49], [6.73, 4.45, 0.39], [9.42, 3.42, 6.0], [5.18, 8.36, 2.86], [2.36, 8.76, 4.17], [4.15, 0.01, 8.06], [11.59, 11.75, 7.24]], "Y": [[7.67, 8.94, 6.97], [2.66, 11.18, 10.35], [10.5, 4.5, 8.66], [2.75, 10.55, 1.53], [0.67, 6.01, 4.16], [0.11, 9.4, 9.27], [10.42, 7.95, 12.37], [9.85, 10.98, 4.92], [0.11, 8.88, 2.08], [6.93, 4.89, 9.85], [1.31, 2.68, 4.3], [9.87, 10.83, 12.0], [9.67, 1.57, 0.41], [2.5, 1.74, 10.3], [9.68, 5.05, 12.14], [0.92, 11.77, 4.26], [1.19, 1.24, 0.93], [11.77, 0.5, 10.1], [9.42, 7.59, 9.35], [4.98, 9.37, 11.86], [1.89, 7.96, 11.87]]}}, "density": {"method": "The volume that VASP's r²SCAN gave after the learned potential's quench.", "known_error": "Against 31 measured amorphous metals it was 3% high on average, and its root-mean-square error in a change was 9%.", "g_per_cm3": 11.8}, "resistivity": {"method": "Calculated by the Kubo–Greenwood formula, in r²SCAN without spin, by our plane-wave PAW DFT code, at 500 eV on a shifted 3×3×3 mesh. The formula's delta function is broadened to a half-width of 0.1 eV at 1/e of its height. The conductivity is averaged over the axes. The structure is VASP's relaxed one, with no thermal motion, so the temperature enters only by the Fermi function. Spin–orbit coupling, localisation beyond the cell, and a real sample's impurities, voids and surfaces are left out.", "known_error": "It narrowly missed our bar on 93 measured amorphous metals with under 40% of Mn, Fe and Co. It was about 10% low on average, and the root-mean-square error of the logarithm was 26% (32% among films), against 53% for one constant. By a split made afterwards, the 71 that are based on transition metals give 21% against 28%, with 83% of clearly different pairs in the right order, where our bar is 85%. All ten that measure over 300 µΩ cm came out at 0.4 to 0.7 of that. Only one of the 93 held nitrogen, and none was a boride or phosphide of an early transition metal.", "at_300_k_microohm_cm": 176.0, "at_other_broadenings_microohm_cm": {"0.05 eV": 184.0, "0.2 eV": 173.0, "0.4 eV": 172.0}, "notes_on_the_results": {"cautions": ["Among the checked alloys that were calculated at 100 to 200 µΩ cm, one constant did as well as this method (22%), so a small difference from another such alloy may not be real."]}}, "density_of_states": {"method": "Our sums over the same levels, in r²SCAN without spin, by our plane-wave PAW DFT code, each broadened by exp(−x²/s²) with s = 0.15 eV, and counting both spins.", "known_error": "It wasn't checked against measurements. A measured Sommerfeld coefficient is larger than the bare one, by the electrons' coupling to vibrations and spins.", "at_the_fermi_level_per_ev_and_atom": 0.74}, "run_times": ["r²SCAN ground state and Kubo–Greenwood sums in our DFT code (102 atoms): 352 s on 16 vCPUs (AMD EPYC)."]}